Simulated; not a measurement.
{"property": "XPS core-level shifts at a defect", "host": "bixbyite Y₂O₃", "formula": "Y2O3", "space_group": "Ia-3", "defect": "Al on a site of Y next to an interstitial O", "symbol": "Al_Y–O_i(-2)", "charge": -2, "series": ["Core-level shifts of Al in bixbyite Y₂O₃", "Core-level shifts of the host's atoms around a guest on a site of Y next to an interstitial O in bixbyite Y₂O₃"], "method": "Every value is calculated by DFT, and not measured, in the plane-wave PAW program VASP 6.6.1. The cell has 160 sites, on a lattice from r²SCAN in our DFT code, with one mean-value k-point, a cutoff of 410 eV and the PAW files Al_GW, O and Y_sv. The start is the lowest state of this charge in an earlier search of many sites, shapes and spins, in r²SCAN and HSE06. Its relaxation is in the meta-GGA r²SCAN, as a closed shell. That state's bonds, charges and core levels are used to choose at most three atoms, within 5.5 Å of the defect. On that structure, r²SCAN, the screened hybrid HSE06 and the GGA PBEsol give each one's binding energy as the difference of two total energies (ΔSCF), without and with a whole core hole. Its electron leaves the cell, the valence electrons relax, and the atoms and the other core electrons are held. The hole has no spin, and there is no spin–orbit coupling. Such an energy holds a constant of the PAW file, so only its shift is given, from a reference in the same supercell. Our own code aligns each cell with the perfect one by its far atoms' core levels, and takes out the potential of a charged defect's images, as Kumagai and Oba's point charges (Phys. Rev. B 89, 195205) in the crystal's calculated static permittivity. Bader charges are from critic2, with the smooth valence density summed in the whole density's basins, so they can differ from all-electron ones. The warm-ups start from neutral atoms' density, which in a charged cell draws a harmless warning from VASP's mixer (BRMIX).", "definitions": "A positive shift is to a higher binding energy. It's that between two peaks of one sample, with one Fermi level, in the limit of few defects. A defect that moves the Fermi level also moves all the peaks together, which isn't counted. A charged defect's own potential is counted, with no screening by free carriers or by a nearby defect of the other sign. The initial-state part is from the Kohn–Sham core level in the ground state, and the screening part is the rest, which is negative where the electrons screen the hole better than at the reference. The final state is the one that an SCF with a closed shell reached, and there are no satellites, widths or intensities. Few atoms lie beside a dilute defect, so a shift doesn't show that its peak could be seen. A small v is a vacancy.", "lab_check": "This method missed its lab check, whose mark was a mean miss of 25%. On 36 shifts of a host's atom with one or two known bonds changed, r²SCAN's mean miss was 0.63 eV, or 56% of the measured shifts' mean size (59% in HSE06 and 52% in PBEsol). Of the 34 that were measured at 0.3 eV or more, it gave 33 the right sign and 1 almost no shift, but it gave the smaller shift of Si–H in silicon the wrong sign. All are lines of O, C, Si, Ge or As, so no metal's line was checked, and none was measured at a lone defect in a bulk crystal. They are of the same bond at a surface, at an interface or in a film, where its strain, screening and charge differ. Our shift was too large in 13 of the 14 where our defect was charged (mostly O–H), and too small in 15 of the 22 where it was neutral. On 6 shifts between two forms of a guest, mostly in heavily doped or implanted samples, r²SCAN's mean miss was 2.55 eV (89%), with every sign right. Most of that miss is from two shifts in SiO₂ between forms of opposite charge, which it made about 2.5 times too large.", "known_error": "In our tests in r²SCAN, a cell about twice as large moved 35 shifts at 16 charged defects by a mean 0.02 eV (1.5% of their mean size) and at most 0.08, and 12 shifts at 6 neutral ones by a mean 0.04 eV (6%) and at most 0.15, at a deep defect in silicon. A cutoff of 600 eV with harder PAW files for the light elements moved 20 shifts by a mean 0.01 eV (0.7%). Like atoms' core levels in the perfect cells differ by up to 0.04 eV, and mostly by under 0.01, so a shift of under 0.1 eV means little. Searching 61 defects again, with three times the random moves, found a lower state at 7 of their 183 stable charges (4%).", "notes": ["In our tests on a few gas molecules, the frozen core of this PAW file for Al put two Al 2p shifts a mean 0.15 eV (12%) off all-electron ΔSCF's in PySCF."], "lines": [{"line": "Al 2p", "atom": "Al2", "which": "the defect's own Al", "neighbours_in_r²SCAN": "4 O at 1.75 to 1.83 Å", "Bader_charge_in_r²SCAN_e": 2.47, "against": "the line of Al_Y(0) in the same crystal", "shift_eV": {"r²SCAN": -0.88, "HSE06": -0.9, "PBEsol": -0.83}, "agreement_between_methods": "The three methods agree on the sign. They span 0.07 eV, or 8% of their mean size.", "parts_in_r²SCAN_eV": {"initial_state": -0.92, "screening": 0.04}, "alignment_and_images_included_in_r²SCAN_eV": -0.42, "reference_sites_in_r²SCAN": [{"neighbours": "4 O at 1.85 to 1.89 Å", "Bader_charge_e": 2.48}]}, {"line": "O 1s", "atom": "O1", "which": "part of the defect itself, on no site of O's own or sharing one", "neighbours_in_r²SCAN": "1 Al at 1.75 Å and 3 Y at 2.21 to 2.22 Å", "Bader_charge_in_r²SCAN_e": -1.5, "against": "the line of O in the perfect crystal", "shift_eV": {"r²SCAN": -0.69, "HSE06": -0.7, "PBEsol": -0.63}, "agreement_between_methods": "The three methods agree on the sign. They span 0.07 eV, or 10% of their mean size.", "parts_in_r²SCAN_eV": {"initial_state": -1.18, "screening": 0.49}, "alignment_and_images_included_in_r²SCAN_eV": -0.43, "reference_sites_in_r²SCAN": [{"neighbours": "4 Y at 2.25 to 2.33 Å", "Bader_charge_e": -1.47}]}, {"line": "Y 3d", "atom": "Y7", "which": "the Y whose bonds the defect changes most, or one of several such, which is on or near a site of its own, 2.2 Å from the nearest part of the defect", "neighbours_in_r²SCAN": "7 O at 2.22 to 2.52 Å", "Bader_charge_in_r²SCAN_e": 2.21, "against": "the line of Y on the same kind of site in the perfect crystal", "shift_eV": {"r²SCAN": -0.48, "HSE06": -0.5, "PBEsol": -0.47}, "shift_from_the_mean_line_of_all_its_sites_eV": {"r²SCAN": -0.5, "HSE06": -0.53, "PBEsol": -0.49}, "agreement_between_methods": "The three methods agree on the sign. They span 0.03 eV, or 6% of their mean size.", "parts_in_r²SCAN_eV": {"initial_state": -0.47, "screening": -0.01}, "alignment_and_images_included_in_r²SCAN_eV": -0.42, "reference_sites_in_r²SCAN": [{"share": 0.25, "neighbours": "6 O at 2.28 Å", "Bader_charge_e": 2.21, "shift_from_the_mean_eV": 0.08}, {"is_this_atom's": true, "share": 0.75, "neighbours": "6 O at 2.25 to 2.33 Å", "Bader_charge_e": 2.2, "shift_from_the_mean_eV": -0.03}]}], "structure_in_r²SCAN": {"shape": "One O lies between the sites, with 1 Al at 1.75 Å, 3 Y at 2.21 to 2.22 Å and 6 O at 2.54 to 2.62 Å. One Al lies 0.92 Å from a 6-fold site of Y, with 4 O at 1.75 to 1.83 Å. Those two atoms are 1.75 Å apart. The site of Y that holds Al is of kind 2 of 2, which has 6 O at 2.25 to 2.33 Å in the perfect crystal.", "largest_force_eV_per_Å": 0.03, "nearest_and_most_shifted_atoms": {"columns": "atom, x, y and z (Å from the defect's middle), Bader charge (e), and initial-state shift (eV; Al 2p, O 1s and Y 3d) from its own site in the perfect crystal, or for one of the defect's own atoms from its reference", "rows": ["O1 0.535 -0.537 0.435 -1.50 -1.18", "Al2 -0.535 0.537 -0.435 +2.47 -0.92", "O3 0.218 2.051 0.166 -1.56 -0.28", "O4 0.183 0.122 -2.040 -1.56 -0.33", "O5 -1.980 -0.152 0.458 -1.56 -0.36", "Y6 1.720 0.818 1.723 +2.21 -0.45", "Y7 1.733 -1.621 -1.094 +2.21 -0.47", "Y8 -0.693 -1.931 1.657 +2.21 -0.32", "O9 0.855 -3.078 0.368 -1.44 -0.76", "O10 3.100 -0.576 0.382 -1.44 -0.76", "O11 0.253 -0.430 3.038 -1.45 -0.70", "O12 -2.674 -0.696 -2.365 -1.44 -1.00", "O13 -2.664 2.747 0.571 -1.44 -1.01", "O14 -2.187 2.518 -2.689 -1.43 -1.13", "Y15 -0.907 3.300 1.758 +2.19 -0.59", "Y16 -0.920 -1.291 -3.512 +2.19 -0.60", "Y17 -3.499 1.003 -3.505 +2.20 -0.76"]}, "references": {"Al_Y(0)": "One Al lies on a 6-fold site of Y, with 4 O at 1.85 to 1.89 Å. The site of Y that holds Al is of kind 2 of 2, which has 6 O at 2.25 to 2.33 Å in the perfect crystal."}, "primitive_cell_Å": ["5.3045 5.3045 5.3045", "5.3045 -5.3045 -5.3045", "-5.3045 5.3045 -5.3045"], "supercell_matrix": [[-1, 1, 0], [0, -1, 1], [1, 2, 1]], "nearest_image_Å": 15}, "run_times": ["r²SCAN relaxation in VASP, with core levels and a triplet's single point, 2 runs (160 to 161 atoms): 1,263 to 1,922 s each on 16 vCPUs (AMD EPYC, Intel Xeon).", "r²SCAN relaxation of the perfect cell in VASP, with core levels and Bader charges (160 atoms): 566 s on 16 vCPUs (AMD EPYC).", "r²SCAN single point in VASP, and its Bader charges in critic2, 3 runs (160 to 161 atoms): 505 to 779 s each on 16 vCPUs (AMD EPYC).", "r²SCAN single points without a core hole and with each, in VASP, from a semilocal warm-up, 4 runs (160 to 161 atoms): 532 to 3,636 s each on 16 vCPUs (AMD EPYC).", "HSE06 single point without a core hole, in VASP, from a semilocal warm-up, 3 runs (160 to 161 atoms): 2,918 to 4,765 s each on 16 vCPUs (AMD EPYC, Intel Xeon).", "HSE06 single point with a core hole, in VASP, from a semilocal warm-up, 7 runs (160 to 161 atoms): 2,608 to 4,289 s each on 16 vCPUs (AMD EPYC, Intel Xeon).", "PBEsol single points without a core hole and with each, in VASP, from a semilocal warm-up, 4 runs (160 to 161 atoms): 437 to 1,552 s each on 16 vCPUs (AMD EPYC, Intel Xeon).", "PBEsol single point without a core hole, in VASP, from a semilocal warm-up (160 atoms): 256 s on 16 vCPUs (AMD EPYC)."]}